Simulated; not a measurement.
{"material": "amorphous Al₀.₈Ca₀.₂O₁.₄ on monolayer WSe₂", "family": "amorphous insulators on monolayer channels", "design": {"channel": "WSe2", "host": "Al", "guest": "Ca", "share": 0.2, "nitrogen": 0}, "what": "one cell of amorphous Al₀.₈Ca₀.₂O₁.₄", "formula": "Al40Ca10O70", "method": "Quenched from the melt with the learned potential PET-MAD, which also gave the vibrations, and relaxed with its cell in r²SCAN (our DFT code). The gap with vibrations is from one snapshot, so its difference from the gap at rest is noisy. A gap is at Γ. It passes over one filled level for every 20 anions, and up to as many empty ones that are spread over fewer than ten atoms. Our DFT code is version 0.2.0, and VASP is version 6.6.1, in our patched build r10. PET-MAD gives forces in two ways, as the gradient of its energy and by a quicker direct prediction, which needn't agree with it. This cell was quenched with the gradient, and the glasses in the method's own check against measurements with the direct forces. The optical permittivity is from r²SCAN in VASP.", "check_against_measurements": {"summary": "This method failed its check, against 20 barriers for holes by photoemission on MoS₂ and WS₂ of one or more layers. A change of insulator was 1.31 eV off (root mean square), where 0.5 was allowed and predicting no change gives 1.28. The values were 1.0 eV off, and the worst, one each of TiO₂ and ZnO, 2.5 eV. Three changes of channel on silica were 0.95 eV off, against 0.57. Six conduction edges by internal photoemission were from 0.4 eV too low to 1.4 eV too high. These figures are from before hydrogen was tethered to the anions in the melt. The channel's gap, which the barrier for electrons subtracts, is unchecked, as are the density, the permittivity and the bonds.", "properties": {}}, "caveats": ["By our own rule, a cell is partly crystallised if its cations' strongest Bragg peak is over half a perfect crystal's. Glassy ones have 0.15 to 0.4 of it, and some lie between.", "The hybrid's gaps of these glasses can miss those of real films by about 2 eV either way. Silica's is 9.9 eV against a measured 8.9 (Afanas'ev and Stesmans, 2000)."], "quench_ps": 13.8, "partly_crystallised": false, "density_g_cm3": 2.794, "optical_permittivity_zz": 2.641, "gap_ev": {"r2scan": 4.184, "hse06": 5.241, "dielectric_dependent_pbe0": 7.237, "dielectric_dependent_pbe0_with_vibrations": 6.923}, "cations": {"Al": {"anions_around": 4.1, "median_bond_angstrom": 1.767}, "Ca": {"anions_around": 5.9, "median_bond_angstrom": 2.445}}, "largest_force_left_ev_angstrom": 0.024, "structure_from_learned_potential": {"lattice_angstrom": [[11.572, 0.0, 0.0], [0.0, 11.572, 0.0], [0.0, 0.0, 11.572]], "sites_fractional": [["O", 0.4835, 0.1591, 0.7863], ["Al", 0.4973, 0.8113, 0.2277], ["O", 0.6929, 0.4156, 0.9419], ["O", 0.0259, 0.9938, 0.1948], ["Al", 0.5294, 0.5258, 0.4491], ["O", 0.9806, 0.7916, 0.9097], ["Al", 0.5881, 0.3242, 0.879], ["Ca", 0.3242, 0.5295, 0.2723], ["O", 0.6506, 0.4323, 0.4858], ["Al", 0.1173, 0.0182, 0.0774], ["O", 0.2523, 0.0838, 0.1166], ["O", 0.301, 0.092, 0.6786], ["O", 0.6516, 0.1952, 0.9348], ["Ca", 0.0405, 0.7931, 0.1993], ["O", 0.785, 0.5014, 0.6817], ["O", 0.0927, 0.1774, 0.7452], ["O", 0.5984, 0.9603, 0.9226], ["O", 0.8812, 0.0305, 0.3657], ["Al", 0.3371, 0.9962, 0.2079], ["Al", 0.7271, 0.0971, 0.5699], ["O", 0.3569, 0.9818, 0.8945], ["O", 0.1643, 0.679, 0.3045], ["O", 0.7896, 0.7896, 0.3647], ["O", 0.6892, 0.0526, 0.7163], ["O", 0.249, 0.4924, 0.8118], ["Al", 0.6848, 0.2726, 0.411], ["Al", 0.2652, 0.7842, 0.3565], ["Ca", 0.7816, 0.6083, 0.4497], ["Al", 0.3518, 0.3293, 0.4947], ["Al", 0.105, 0.4008, 0.079], ["O", 0.5887, 0.2762, 0.2933], ["Al", 0.5322, 0.0124, 0.4009], ["O", 0.9048, 0.9592, 0.7518], ["Al", 0.7519, 0.9052, 0.6957], ["Al", 0.6103, 0.581, 0.1884], ["O", 0.4618, 0.7655, 0.9161], ["O", 0.9993, 0.5627, 0.8797], ["Al", 0.923, 0.6619, 0.9627], ["O", 0.4296, 0.9025, 0.1229], ["Al", 0.1831, 0.302, 0.3195], ["O", 0.1535, 0.8735, 0.0531], ["O", 0.5232, 0.5293, 0.2978], ["O", 0.3866, 0.4845, 0.4926], ["Al", 0.8912, 0.5319, 0.197], ["O", 0.5837, 0.661, 0.5001], ["Al", 0.1467, 0.5613, 0.9013], ["O", 0.6025, 0.3352, 0.722], ["Al", 0.0439, 0.0283, 0.7246], ["O", 0.6015, 0.6148, 0.8036], ["Al", 0.3403, 0.1087, 0.8226], ["Al", 0.325, 0.363, 0.8269], ["O", 0.9349, 0.5706, 0.3359], ["O", 0.4264, 0.08, 0.3052], ["O", 0.4547, 0.3984, 0.8959], ["O", 0.9357, 0.6484, 0.1099], ["Al", 0.1386, 0.8286, 0.9126], ["Al", 0.0894, 0.7516, 0.5284], ["O", 0.2388, 0.7833, 0.5059], ["O", 0.0675, 0.772, 0.6723], ["O", 0.4781, 0.9149, 0.5034], ["O", 0.6247, 0.7338, 0.1896], ["O", 0.6431, 0.1077, 0.4445], ["Al", 0.6044, 0.0846, 0.8421], ["Ca", 0.375, 0.594, 0.9572], ["O", 0.2117, 0.2567, 0.4977], ["O", 0.0059, 0.8391, 0.438], ["O", 0.6145, 0.8258, 0.69], ["Ca", 0.6941, 0.3068, 0.1368], ["Ca", 0.0861, 0.0334, 0.3841], ["O", 0.201, 0.307, 0.1498], ["Al", 0.0809, 0.5673, 0.3754], ["Al", 0.4635, 0.9075, 0.9688], ["Al", 0.0378, 0.2166, 0.8835], ["O", 0.8903, 0.2252, 0.854], ["O", 0.0933, 0.5996, 0.5208], ["O", 0.1337, 0.9356, 0.8047], ["O", 0.7834, 0.6256, 0.9117], ["Ca", 0.8334, 0.0856, 0.9641], ["O", 0.1571, 0.4483, 0.3328], ["O", 0.2416, 0.922, 0.2988], ["Al", 0.8823, 0.0359, 0.2165], ["Al", 0.4512, 0.2301, 0.266], ["O", 0.7427, 0.5111, 0.1834], ["Al", 0.7165, 0.8452, 0.2455], ["Al", 0.4805, 0.2552, 0.6665], ["O", 0.5443, 0.57, 0.0531], ["O", 0.7545, 0.2495, 0.5619], ["O", 0.3933, 0.7306, 0.2967], ["Ca", 0.2767, 0.8966, 0.6638], ["O", 0.7875, 0.9516, 0.5548], ["O", 0.3462, 0.3275, 0.6805], ["O", 0.2102, 0.6999, 0.8852], ["O", 0.5885, 0.9136, 0.2979], ["O", 0.0985, 0.0391, 0.5803], ["O", 0.3406, 0.3121, 0.3342], ["O", 0.0559, 0.2199, 0.3132], ["O", 0.2866, 0.2299, 0.9077], ["Al", 0.5205, 0.7441, 0.7816], ["Al", 0.7499, 0.6294, 0.7571], ["Al", 0.9591, 0.814, 0.7609], ["Al", 0.5232, 0.786, 0.5641], ["O", 0.8582, 0.1725, 0.1516], ["O", 0.071, 0.3509, 0.9409], ["O", 0.4795, 0.2491, 0.5191], ["O", 0.0431, 0.0962, 0.9743], ["O", 0.8213, 0.7574, 0.7147], ["O", 0.9679, 0.4012, 0.1585], ["O", 0.809, 0.3117, 0.3296], ["Al", 0.2984, 0.2229, 0.0656], ["Al", 0.9292, 0.2736, 0.2503], ["O", 0.7985, 0.9283, 0.1525], ["O", 0.1911, 0.5243, 0.0464], ["Al", 0.7057, 0.3835, 0.6215], ["Al", 0.6462, 0.558, 0.9446], ["Al", 0.1838, 0.1649, 0.6169], ["Al", 0.8668, 0.899, 0.436], ["Ca", 0.8787, 0.4099, 0.8598], ["Ca", 0.2716, 0.589, 0.6264], ["O", 0.4163, 0.734, 0.6693], ["O", 0.4361, 0.2399, 0.1171]]}, "structure_after_r2scan": {"lattice_angstrom": [[11.572, -0.11, 0.156], [-0.11, 11.56, 0.254], [0.156, 0.254, 11.558]], "sites_fractional": [["O", 0.4811, 0.1542, 0.7795], ["Al", 0.5001, 0.8129, 0.2279], ["O", 0.6901, 0.4108, 0.9444], ["O", 0.0319, 0.9899, 0.1989], ["Al", 0.5339, 0.534, 0.4514], ["O", 0.9776, 0.7874, 0.9085], ["Al", 0.585, 0.3228, 0.8812], ["Ca", 0.3311, 0.5353, 0.2817], ["O", 0.655, 0.4417, 0.4844], ["Al", 0.1201, 0.0111, 0.0751], ["O", 0.2541, 0.0795, 0.1109], ["O", 0.2961, 0.0904, 0.6774], ["O", 0.646, 0.1903, 0.9296], ["Ca", 0.0345, 0.7881, 0.2048], ["O", 0.7858, 0.5053, 0.677], ["O", 0.0903, 0.1791, 0.7455], ["O", 0.5964, 0.957, 0.921], ["O", 0.8836, 0.0324, 0.3629], ["Al", 0.3417, 0.9997, 0.2063], ["Al", 0.725, 0.0982, 0.5649], ["O", 0.3526, 0.9747, 0.8925], ["O", 0.1632, 0.682, 0.3084], ["O", 0.7921, 0.7938, 0.3597], ["O", 0.6894, 0.0523, 0.7131], ["O", 0.2487, 0.4917, 0.8082], ["Al", 0.6749, 0.2778, 0.4109], ["Al", 0.2649, 0.7851, 0.3585], ["Ca", 0.7889, 0.6158, 0.4619], ["Al", 0.3563, 0.3343, 0.4929], ["Al", 0.1056, 0.3959, 0.0797], ["O", 0.5871, 0.2846, 0.2883], ["Al", 0.5334, 0.0134, 0.3959], ["O", 0.9009, 0.9577, 0.75], ["Al", 0.7516, 0.9059, 0.6964], ["Al", 0.6156, 0.5849, 0.1871], ["O", 0.4596, 0.7607, 0.9194], ["O", 0.0008, 0.5574, 0.8854], ["Al", 0.9228, 0.6552, 0.9643], ["O", 0.4311, 0.9043, 0.1234], ["Al", 0.1849, 0.3041, 0.3243], ["O", 0.148, 0.8664, 0.0525], ["O", 0.5281, 0.5378, 0.3016], ["O", 0.3871, 0.4904, 0.4895], ["Al", 0.8923, 0.5287, 0.2016], ["O", 0.5872, 0.6664, 0.5038], ["Al", 0.1489, 0.5623, 0.8983], ["O", 0.6028, 0.339, 0.7232], ["Al", 0.039, 0.0314, 0.726], ["O", 0.6026, 0.614, 0.8076], ["Al", 0.3366, 0.1047, 0.82], ["Al", 0.3242, 0.3628, 0.8229], ["O", 0.9339, 0.569, 0.3387], ["O", 0.4295, 0.0836, 0.3012], ["O", 0.452, 0.3971, 0.8934], ["O", 0.9384, 0.6472, 0.1113], ["Al", 0.1351, 0.8256, 0.9123], ["Al", 0.0855, 0.7454, 0.5322], ["O", 0.2362, 0.7783, 0.5087], ["O", 0.0673, 0.7636, 0.676], ["O", 0.4767, 0.9154, 0.5025], ["O", 0.6279, 0.7393, 0.1857], ["O", 0.6408, 0.1106, 0.4411], ["Al", 0.602, 0.0832, 0.8368], ["Ca", 0.3752, 0.5843, 0.9594], ["O", 0.2154, 0.262, 0.4971], ["O", 0.0006, 0.8365, 0.4461], ["O", 0.6137, 0.8268, 0.6905], ["Ca", 0.706, 0.3115, 0.1389], ["Ca", 0.0876, 0.0315, 0.3856], ["O", 0.201, 0.3023, 0.1517], ["Al", 0.0796, 0.5642, 0.3786], ["Al", 0.4594, 0.9023, 0.9674], ["Al", 0.0357, 0.212, 0.8865], ["O", 0.8891, 0.2225, 0.8589], ["O", 0.0862, 0.5939, 0.5237], ["O", 0.1266, 0.9329, 0.8004], ["O", 0.7853, 0.6195, 0.9106], ["Ca", 0.8208, 0.0796, 0.9703], ["O", 0.1585, 0.4502, 0.3336], ["O", 0.2452, 0.925, 0.3022], ["Al", 0.8909, 0.0387, 0.2138], ["Al", 0.4511, 0.2367, 0.2598], ["O", 0.7452, 0.5125, 0.1754], ["Al", 0.7184, 0.8503, 0.2412], ["Al", 0.484, 0.2604, 0.6651], ["O", 0.5445, 0.5676, 0.0574], ["O", 0.7483, 0.252, 0.5592], ["O", 0.3944, 0.7323, 0.3029], ["Ca", 0.2741, 0.8923, 0.6646], ["O", 0.7833, 0.9532, 0.5519], ["O", 0.3492, 0.3292, 0.6774], ["O", 0.2106, 0.7021, 0.881], ["O", 0.5906, 0.9164, 0.2943], ["O", 0.0931, 0.0451, 0.5802], ["O", 0.3444, 0.3184, 0.3317], ["O", 0.0558, 0.221, 0.3223], ["O", 0.2861, 0.2258, 0.9045], ["Al", 0.5189, 0.7412, 0.7844], ["Al", 0.7508, 0.628, 0.7567], ["Al", 0.9591, 0.8143, 0.76], ["Al", 0.5245, 0.788, 0.5664], ["O", 0.8663, 0.1774, 0.1531], ["O", 0.0706, 0.3424, 0.9459], ["O", 0.4888, 0.2628, 0.5166], ["O", 0.0408, 0.0856, 0.9731], ["O", 0.8214, 0.7584, 0.7115], ["O", 0.9707, 0.4019, 0.1639], ["O", 0.8053, 0.3123, 0.3283], ["Al", 0.2968, 0.2231, 0.0628], ["Al", 0.93, 0.2719, 0.2578], ["O", 0.8022, 0.939, 0.1465], ["O", 0.1929, 0.5195, 0.0415], ["Al", 0.7077, 0.3862, 0.6187], ["Al", 0.6463, 0.5532, 0.9481], ["Al", 0.1823, 0.1664, 0.6161], ["Al", 0.8645, 0.9003, 0.4363], ["Ca", 0.8806, 0.4067, 0.8598], ["Ca", 0.2711, 0.5901, 0.6241], ["O", 0.4164, 0.7309, 0.673], ["O", 0.4338, 0.2424, 0.1117]]}, "run_times": ["r²SCAN and HSE06 on the channel in our DFT code, 2 runs (3 to 12 atoms): 24 to 45 s each on 16 vCPUs (AMD EPYC, Intel Xeon).", "melt and quench of the film with PET-MAD, 16 runs (156 atoms): 1,001 to 3,223 s each on 4 vCPUs (AMD EPYC, Intel Xeon).", "relaxation of the sheet on the film with PET-MAD and D3, 16 runs (192 atoms): 408 to 915 s each on 4 vCPUs (AMD EPYC, Intel Xeon).", "r²SCAN+rVV10 relaxation of the stack in our DFT code, 16 runs (192 atoms): 63 to 142 s each on 16 vCPUs (AMD EPYC, Intel Xeon).", "melt, quench and vibrations of the glass with PET-MAD, on its energy's gradient, 6 runs (120 atoms): 3,834 to 4,713 s each on 4 vCPUs (AMD EPYC, Intel Xeon).", "r²SCAN relaxation of the glass in our DFT code, 6 runs (120 atoms): 92 to 249 s each on 16 vCPUs (AMD EPYC, Intel Xeon).", "levels of the glass in our DFT code, once with HSE06 and twice with dielectric-dependent PBE0, 6 runs (120 atoms): 157 to 395 s each on 16 vCPUs (AMD EPYC, Intel Xeon)."]}